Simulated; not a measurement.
{"step": "H in the O vacancy + H on a nearby anion → the vacancy + H₂, in a cell of charge +2", "site": "a vacancy of O", "place": "0.5 Å into the ZnO from interface 1, ZnO(11-20) under amorphous Al₂O₃", "stack": "amorphous Al₂O₃ on ZnO(11-20)", "series": ["the reactions of one O vacancy (at O203, a vacancy of O) in a stack of amorphous Al₂O₃ on ZnO(11-20), by the reagent", "the step H in the O vacancy + H on a nearby anion → the vacancy + H₂, in a cell of charge +2, at the O vacancy of ZnO in a stack of amorphous Al₂O₃ on ZnO(11-20), by its depth at interface 1, ZnO(11-20) under amorphous Al₂O₃"], "model": "The clean cell has 253 atoms and is 11.2 × 10.4 Å in the plane. It repeats 13 Å of ZnO and 12 Å of amorphous Al₂O₃, with no vacuum. The periodic stack has 13 Å of ZnO(11-20), at its own lattice, and 12 Å of amorphous Al₂O₃, with two abrupt interfaces and no hydrogen. The glass was melted and quenched between the crystal's faces, with springs to keep the crystal whole, on the learned potential NEP89, and then annealed on the learned potential PET-MAD, while a restraint kept the layers from polarising along the normal. This one was chosen from 8 that r²SCAN relaxed, by their energies, gaps, built-in fields and odd coordinations. r²SCAN aged it by keeping whichever of 210 local disturbances lowered it without ordering the glass further, and relaxed its atoms and its period. One that lowered it by 0.3 eV, at rough settings, wasn't kept. It is one model of many possible local structures. The disorder of so small a cell leaves a built-in field of about 0.7 V/nm in the film, in HSE06, which shifts its levels with depth.", "method": "Plane-wave PAW DFT in our DFT code, with waves that fade out about a cutoff of 510 eV and end at 561, the one k-point (¼, ¼, ¼) and 0.01 eV of Gaussian smearing. A model of springs sketched routes for this step, with its possible partners and the sides from which they meet. A learned potential followed those, and proposed 4 routes. The meta-GGA r²SCAN took a single point at each one's top, and relaxed the ends of each, with all atoms free in a fixed lattice. It ran a climbing-image nudged elastic band of five inner images on 1 of them. The screened hybrid HSE06 then relaxed that route's ends and band again. The values in the double range-separated hybrid HISS are single points on HSE06's structures. A charge's periodic images are removed by this study's own solution of Komsa and Pasquarello's model for layered dielectrics. A band edge is the bulk's in the same functional, lined up by the potential in its layer. Every functional's start, top and end were solved with a search for lower electronic states. This is one step at one site of one model, and another mechanism can be lower. The energies have no vibrations, tunnelling or temperature.", "known_errors": "Against 10 measured activation energies of H₂'s reaction with dangling bonds and of the H's loss, with zero-point terms, HSE06 was 0.35 eV off on average (16% of their size). That missed our marks, but beat predicting no change between like cases. The others' mean misses were: HISS 0.36 eV (17%), r²SCAN 0.39 eV (18%). At the Si and Ge of a channel, its barriers counted from H₂ in the gas were on average 0.33 eV too low (21%), and its energies to free an H atom 0.48 eV too high (18%). Some of the measured barriers count from H₂ dissolved in the oxide, which could move that first error by 0.1 eV (6%) either way. Those are all in Si, SiGe, SiC or SiO₂, and no other material's, passivant's or step's energy was checked. In 162 cases drawn at random, a wider search from another seed found a top over 0.1 eV lower in r²SCAN for 11, by up to 1.05 eV (65% of its barrier). In 124 cases, VASP's r²SCAN barrier on the same structures differed by 0.01 eV on average (0.9%).", "notes": ["In r²SCAN another route's start, with the reactants placed otherwise, lies 1.21 eV under this one's, so the barrier from there is that much higher."], "conventions": "The reaction energy is the end's less the start's. Each is this route's own local minimum, with the reactants or the products side by side, and their lowest form can lie well under it. Atoms keep their numbers in the clean stack, but for added ones and the site's own H, which follow those, and z runs across the layers. Each near atom is given in one periodic image, so a bond may cross the cell's edge. An IAO charge is an atom's charge in our DFT code's intrinsic atomic orbitals. This thin cell's gap is wider than the bulk's, so it can hold a carrier on atoms that it would leave in a thick layer.", "bonds_in_HSE06": {"broken": ["Zn60–H254", "Zn62–H254", "O188–H255"], "formed": ["H254–H255"]}, "barrier_eV": {"HSE06": 0.96, "HISS": 1.03, "r²SCAN": 0.89}, "reverse_barrier_eV": {"HSE06": 0.11, "HISS": 0.14, "r²SCAN": 0.11}, "reaction_energy_eV": {"HSE06": 0.85, "HISS": 0.88, "r²SCAN": 0.78}, "agreement_of_the_functionals": {"spread_of_the_barrier": "0.14 eV, or 15% of HSE06's barrier", "all_give_the_reaction_energy_one_sign": true}, "paths": {"HSE06": {"distance_along_it_angstrom": [0.0, 0.34, 1.01, 1.58, 2.02, 2.32, 3.02], "uncorrected_energy_eV": [0.0, 0.02, 0.32, 0.96, 0.9, 0.87, 0.86], "lengths_angstrom": {"Zn52–H254": [2.44, 2.22, 2.29, 2.4, 2.47, 2.49, 2.41], "Zn60–H254": [1.8, 1.88, 2.55, 2.78, 2.6, 2.46, 2.3], "Zn62–H254": [1.86, 1.9, 1.76, 1.91, 2.08, 2.16, 2.32], "Al133–H254": [2.93, 3.04, 2.95, 2.82, 2.93, 3.05, 3.39], "O188–H255": [0.96, 0.96, 0.99, 1.48, 1.84, 2.02, 2.47], "H254–H255": [2.15, 2.01, 1.45, 0.87, 0.78, 0.77, 0.76]}}, "r²SCAN": {"distance_along_it_angstrom": [0.0, 0.55, 1.17, 1.69, 2.17, 2.65, 3.12], "uncorrected_energy_eV": [0.0, 0.07, 0.38, 0.88, 0.82, 0.79, 0.78], "lengths_angstrom": {"Zn52–H254": [2.59, 2.12, 2.31, 2.42, 2.49, 2.52, 2.44], "Zn60–H254": [1.76, 2.03, 2.59, 2.76, 2.56, 2.35, 2.28], "Zn62–H254": [1.81, 1.84, 1.73, 1.89, 2.07, 2.22, 2.31], "Al133–H254": [2.91, 3.06, 2.94, 2.83, 2.95, 3.14, 3.39], "O188–H255": [0.97, 0.97, 1.01, 1.48, 1.87, 2.14, 2.46], "H254–H255": [2.16, 1.92, 1.4, 0.88, 0.78, 0.77, 0.76]}}}, "hydrogen's_vibrations_in_r²SCAN": {"moving_atoms_with_all_others_held": ["H254", "H255"], "harmonic_modes_per_cm": {"start": [522, 578, 876, 926, 1199, 3593], "top": ["281i", 366, 780, 1157, 1363, 2404], "end": [201, 317, 361, 512, 571, 4106]}, "zero_point_energy_to_add_eV": {"barrier": {"H": -0.101, "D": -0.071}, "reverse_barrier": {"H": 0.0, "D": 0.0}, "reaction_energy": {"H": -0.101, "D": -0.071}}}, "rates": {"about": "Estimates as (kT/h) exp(−barrier/kT), with any zero-point term above, and with no entropy or tunnelling. They are for atoms that already lie as at that end, so the supply of a reactant isn't in them. A barrier under 0.15 eV has none, nor has a path with no top between its ends, or an end that is held or that lies over a dip. The isotope ratio is from the harmonic partition functions of the modes above. An error of 0.1 eV is a factor of 18 at 125 °C, and of 6 at 400 °C.", "forward at 125 °C": {"log10_per_second": {"HSE06": 2.0, "HISS": 1.2, "r²SCAN": 2.9}, "spread_in_decades": 1.7, "rate_over_that_with_D_for_every_moving_H": 2.6}, "forward at 400 °C": {"log10_per_second": {"HSE06": 6.7, "HISS": 6.2, "r²SCAN": 7.2}, "spread_in_decades": 1.0, "rate_over_that_with_D_for_every_moving_H": 2.0}}, "electrons_in_HSE06": {"gap of ZnO, eV": 2.52, "start": {"iao_charges": {"H254": -0.59, "H255": 0.35, "Al133": 1.3, "Zn60": 1.46, "Zn62": 1.45, "Zn52": 1.43, "O188": -0.8}, "localised orbitals over the valence edge of ZnO": [{"eV": 4.92, "spin": "both", "filling": 0.0, "largest_shares": {"Zn52": 0.09, "H254": 0.07, "Zn62": 0.04, "O110": 0.03}}]}, "top": {"iao_charges": {"H254": -0.25, "H255": 0.13, "Al133": 1.3, "Zn60": 1.49, "Zn62": 1.49, "Zn52": 1.43, "O188": -0.95}}, "end": {"iao_charges": {"H254": -0.01, "H255": 0.0, "Al133": 1.27, "Zn60": 1.49, "Zn62": 1.49, "Zn52": 1.43, "O188": -1.02}, "localised orbitals over the valence edge of ZnO": [{"eV": 4.95, "spin": "both", "filling": 0.0, "largest_shares": {"Zn62": 0.06, "H255": 0.06, "Zn52": 0.05, "H254": 0.04}}]}}, "ends_in_HSE06": {"start": [{"atom": "H254", "bonds_angstrom": {"Zn60": 1.8, "Zn62": 1.857}, "bond_angles_degrees": [123.1]}, {"atom": "H255", "bonds_angstrom": {"O188": 0.96}}, {"atom": "Al133", "bonds_angstrom": {"O214": 1.717, "O194": 1.724, "O222": 1.772, "O188": 1.812}, "bond_angles_degrees": [87.0, 92.7, 106.5, 109.7, 112.1, 134.5]}, {"atom": "Zn60", "bonds_angstrom": {"H254": 1.8, "O100": 1.959, "O250": 1.991, "O187": 1.994}, "bond_angles_degrees": [99.6, 104.8, 105.8, 108.9, 116.7, 118.6]}, {"atom": "Zn62", "bonds_angstrom": {"H254": 1.857, "O114": 1.941, "O122": 1.943, "O98": 1.956}, "bond_angles_degrees": [93.4, 99.7, 107.2, 117.5, 118.2, 121.6]}, {"atom": "Zn52", "bonds_angstrom": {"O96": 1.897, "O110": 1.911, "O105": 1.939}, "bond_angles_degrees": [113.5, 116.2, 119.3]}, {"atom": "O188", "bonds_angstrom": {"H255": 0.96, "Al133": 1.812, "Al135": 1.938}, "bond_angles_degrees": [105.9, 115.2, 129.6]}], "end": [{"atom": "H254", "bonds_angstrom": {"H255": 0.759}}, {"atom": "H255", "bonds_angstrom": {"H254": 0.759}}, {"atom": "Al133", "bonds_angstrom": {"O214": 1.73, "O188": 1.738, "O194": 1.751, "O222": 1.778}, "bond_angles_degrees": [92.3, 94.1, 104.1, 114.4, 114.8, 126.5]}, {"atom": "Zn60", "bonds_angstrom": {"O250": 1.901, "O100": 1.916, "O187": 1.94}, "bond_angles_degrees": [103.6, 116.7, 137.4]}, {"atom": "Zn62", "bonds_angstrom": {"O114": 1.854, "O98": 1.904, "O122": 1.91}, "bond_angles_degrees": [102.7, 121.8, 124.1]}, {"atom": "Zn52", "bonds_angstrom": {"O96": 1.893, "O105": 1.895, "O110": 1.902}, "bond_angles_degrees": [114.5, 120.5, 122.1]}, {"atom": "O188", "bonds_angstrom": {"Al133": 1.738, "Al135": 1.831, "Zn58": 2.107}, "bond_angles_degrees": [95.0, 113.9, 126.6]}]}, "near_atoms_in_HSE06_angstrom": {"start": {"H255": [0.86, -0.25, -0.04], "H254": [-1.2, 0.32, -0.33], "O188": [1.29, -0.09, 0.81], "Zn62": [-1.01, -1.53, -0.32], "Al133": [0.6, 1.27, 1.79], "Zn52": [0.11, 1.3, -2.14], "O114": [0.28, -2.41, 0.83], "O105": [1.86, 0.52, -1.81], "O194": [0.35, 2.69, 0.84], "Al135": [1.97, -1.81, 1.39], "O98": [-0.05, -2.02, -1.96], "Zn58": [2.88, 1.24, -0.3], "Zn54": [1.85, -1.52, -1.88], "O214": [-0.1, 0.65, 3.23], "O122": [-2.87, -2.05, -0.18], "O227": [2.79, -2.16, -0.21], "Zn60": [-2.8, 1.14, -0.28], "O222": [2.26, 1.71, 2.18], "O96": [-0.97, 0.59, -3.52], "O110": [-0.01, 3.2, -1.97], "O187": [-3.94, 0.26, 1.1], "Al152": [1.92, 3.49, 1.49], "O184": [3.58, -0.95, 2.07], "O100": [-3.74, 0.56, -1.9], "O250": [-2.79, 3.13, -0.38], "Al136": [3.4, 0.59, 2.9], "Zn44": [2.8, 1.2, -3.51], "Al178": [1.01, 0.77, 4.63], "O252": [-0.92, -4.71, -0.28], "O246": [0.87, 3.8, 3.16], "Zn34": [-0.05, 1.24, -5.19], "Al150": [-3.55, 3.77, 1.2], "Al157": [-5.41, 1.23, 1.29], "O128": [-5.05, 2.88, 0.92], "Zn50": [-5.59, 1.22, -1.86]}, "top, those over 0.1 Å from the start": {"H255": [0.0, 0.0, 0.0], "H254": [-0.77, 0.15, -0.38], "Zn62": [-0.96, -1.75, -0.39], "Zn52": [0.2, 1.32, -2.24], "O105": [1.91, 0.53, -1.9], "Al135": [1.9, -1.73, 1.35], "O98": [-0.03, -2.09, -2.03], "Zn58": [2.73, 1.12, -0.21], "Zn60": [-3.24, 1.41, -0.26], "O250": [-2.81, 3.26, -0.36], "Al150": [-3.6, 3.82, 1.3]}, "end, those over 0.1 Å from the start": {"H255": [-0.88, 0.53, -0.31], "H254": [-1.4, 0.4, -0.85], "Zn62": [-0.93, -1.82, -0.34], "Al133": [0.63, 1.17, 1.76], "Zn52": [0.26, 1.37, -2.32], "O114": [0.28, -2.5, 0.88], "O105": [1.92, 0.54, -1.93], "Al135": [1.9, -1.73, 1.35], "Zn58": [2.69, 1.08, -0.2], "Zn60": [-3.34, 1.47, -0.23], "O250": [-2.82, 3.3, -0.34], "Al150": [-3.63, 3.83, 1.34], "Al157": [-5.52, 1.18, 1.33], "Zn50": [-5.7, 1.22, -1.87]}}, "run_times": ["r²SCAN relaxation in our DFT code (253 atoms): 73 s on 16 vCPUs (AMD EPYC).", "r²SCAN single point with a search for lower states in our DFT code, 4 runs (253 to 254 atoms): 106 to 260 s each on 16 vCPUs (AMD EPYC, Intel Xeon).", "sketches of the reaction's routes from a model of springs: 5 s on 2 vCPUs (AMD EPYC).", "searches for saddles and their ends with a learned potential, and not DFT (254 atoms): 35 s on one shared H100.", "r²SCAN single point in our DFT code, 4 runs (254 atoms): 44 to 73 s each on 16 vCPUs (AMD EPYC, Intel Xeon, Intel Xeon 6975P-C).", "r²SCAN relaxation of a reaction's end in our DFT code, 8 runs (254 atoms): 65 to 210 s each on 16 vCPUs (AMD EPYC, Intel Xeon).", "r²SCAN elastic band in our DFT code (254 atoms): 1,122 s on 16 vCPUs (AMD EPYC).", "HSE06 relaxation in our DFT code (253 atoms): 286 s on 16 vCPUs (AMD EPYC).", "HSE06 single point with a search for lower states in our DFT code (253 atoms): 45 s on one H200.", "HSE06 relaxation of a reaction's end in our DFT code (254 atoms): 637 s on 16 vCPUs (Intel Xeon).", "HSE06 relaxation of a reaction's end in our DFT code (254 atoms): 15 s on one H100.", "HSE06 elastic band in our DFT code (254 atoms): 1,847 s on 32 vCPUs (AMD EPYC).", "HSE06 single point with a search for lower states in our DFT code, 3 runs (254 atoms): 581 to 710 s each on 32 vCPUs (AMD EPYC).", "HISS single point with a search for lower states in our DFT code, 3 runs (254 atoms): 606 to 828 s each on 32 vCPUs (AMD EPYC, Intel Xeon).", "HISS single point with a search for lower states in our DFT code (253 atoms): 56 s on one H200.", "r²SCAN displacements of hydrogen in our DFT code, 3 runs (254 atoms): 242 to 633 s each on 16 vCPUs (AMD EPYC, Intel Xeon)."]}